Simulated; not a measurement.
{"formula": "Sr2Ag3Zn4Sn", "space_group": "P-4m2", "property": "electric field gradients and quadrupole couplings", "method": {"name": "r²SCAN", "program": "dft", "known_error": "In our tests on 74 crystals, 83 quadrupole couplings of various elements lay typically 10% from the measured ones, and within 25% four times in five, though small ones can be far off."}, "notes": ["The gradients are for atoms at rest. Vzz is the tensor's principal value of largest size. A coupling is the size of eQVzz/h, for the isotope's tabulated quadrupole moment Q (Stone, IAEA, INDC(NDS)-0833, 2021). A site's number counts its element's sites in the structure's order.", "Spin–orbit coupling is left out, which can move the gradients at and beside Sn. In our tests it moved some heavy elements' by next to nothing, and Bi's in Bi₂Se₃ by over half."], "caution": "Some of these results are doubtful; see the notes after them.", "values": {"sites": {"Sr": {"Vzz_1e21_V_per_m2": 1.93, "asymmetry": 0.77, "isotope": "87Sr", "quadrupole_coupling_size_MHz": 14.2, "highest_NQR_line_MHz": 2.25}, "Ag1": {"Vzz_1e21_V_per_m2": 1.43, "asymmetry": 0.0}, "Ag2": {"Vzz_1e21_V_per_m2": -5.41, "asymmetry": 0.05}, "Zn1": {"Vzz_1e21_V_per_m2": 1.23, "asymmetry": 0.0, "Vzz_axis": "along c", "isotope": "67Zn", "quadrupole_coupling_size_MHz": 3.64, "highest_NQR_line_MHz": 1.09}, "Zn2": {"Vzz_1e21_V_per_m2": 1.35, "asymmetry": 0.0, "Vzz_axis": "along c", "isotope": "67Zn", "quadrupole_coupling_size_MHz": 3.98, "highest_NQR_line_MHz": 1.19}, "Zn3": {"Vzz_1e21_V_per_m2": 2.34, "asymmetry": 0.74, "Vzz_axis": "at right angles to c", "isotope": "67Zn", "quadrupole_coupling_size_MHz": 6.9, "highest_NQR_line_MHz": 1.91}, "Sn": {"Vzz_1e21_V_per_m2": -10.4, "asymmetry": 0.0}}}, "structure": {"cell": {"a": 4.46, "c": 11.126}, "sites": [["Sr", "2g", 0, 0.5, 0.2538], ["Ag", "1a", 0, 0, 0], ["Ag", "2g", 0, 0.5, 0.6254], ["Zn", "1c", 0.5, 0.5, 0.5], ["Zn", "1d", 0, 0, 0.5], ["Zn", "2g", 0, 0.5, 0.8579], ["Sn", "1b", 0.5, 0.5, 0]], "relaxed_in": "r²SCAN", "starting_structure": "a calculated one from the Alexandria database"}, "ground_state": {"method": "r²SCAN", "program": "dft", "energy_above_hull_meV_per_atom": 80, "magnetic_order": "none"}, "notes_on_the_results": {"notes": ["At Sr, Ag1, Ag2 and Sn, a coarser mesh of k-points may change the gradient by up to a quarter, or by 0.04 × 10²¹ V/m² where it is small."]}, "run_times": {"this_property": ["r²SCAN single point with electric field gradients (10 atoms, 1,690 k-points): 30 s on 16 vCPUs (AMD EPYC).", "r²SCAN single point with electric field gradients (10 atoms, 784 k-points): 59 s on 4 vCPUs (AMD EPYC).", "Together these used 12 vCPU-minutes."]}}